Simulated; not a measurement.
{"material": "amorphous SiO₂/largely crystalline HfO₂ with an oxide layer of 50% Mo and 50% Pm", "family": "dipole layers between amorphous silica and largely crystalline hafnia", "design": {"dopant": "Mo", "codopant": "Pm", "share": 50}, "added_cations_1e14_per_cm2": {"Mo": 3.63, "Pm": 3.63}, "method": "Learned potentials made this structure. NEP89 quenched the two films, and PET-MAD relaxed them, and then, with every mass set to 25 u, melted the middle of the stack at 5000 K, held it at 3200 K for 4.5 ps, cooled it to 1400 K in 9 ps and then to 100 K, and relaxed it. r²SCAN in our DFT code at 500 eV (PAW, Γ point, dipole correction) then relaxed it for up to 12 steps, towards 0.12 eV/Å. Atoms tagged 0 stayed where the potentials put them, and those tagged 2 moved as one body. The undoped stacks' and crystalline oxides' values were calculated beforehand in our DFT code, with the same PAW files. A threshold shift is the vacuum step of a blank, which is the same stack with a layer of HfO₂, less this stack's. The learned potential is poor for open 4f shells, so it melted La in place of Pm, and only the DFT relaxation tells the two apart. There Pm is trivalent, with its 4f electrons held in the core, so their levels are left out of the gap.", "check_against_measurements": "This method missed its check: for six elements, differences between mean shifts were 0.32 V off, where 0.25 was allowed and predicting no change gives 0.44. That supports a large change's direction, and not its size. The other quantities are unchecked. No measured shift was compared for Mo. No measured shift was compared for Pm.", "limits": "There is no silicon channel, gate metal or fixed charge, and the layer was put at the interface by hand. The potentials have no explicit long-range electrostatics. PET-MAD's energies favour large dipoles more than r²SCAN's do, so it probably exaggerates differences between layers. The slab's free faces can set its gap. The melt's height is fixed by an assumed volume for each oxide, which the added thickness mostly repeats.", "note": "This is one small glass. Its step scatters from glass to glass by 0.6 to 1.2 V, depending on the layer, so only the mean of many is a prediction. A state's shares are as our DFT code divides it among the atoms, and another division would give other shares.", "caution": "Some of these results are doubtful; see the notes after them.", "zero_of_the_shifts": "The blank only adds HfO₂ to HfO₂, which should shift nothing, yet its vacuum step lies 0.26 ± 0.05 V from that of the stack with no layer, for an unknown cause. So the zero of these shifts is unsure by about that much, and those from the blank were mostly more negative than the measured ones.", "threshold_shift_of_all_cells_V": {"mean": -0.366, "standard_error": 0.074, "cells": 124, "mean_from_the_stack_with_no_layer": -0.095}, "r2SCAN": {"vacuum_step_hafnia_less_silica_eV": -0.923, "slab_gap_eV": 2.533, "highest_filled_state_shares": {"O": 0.94, "Si": 0.0, "Hf": 0.04, "Mo": 0.0, "Pm": 0.01}, "lowest_empty_state_shares": {"O": 0.43, "Si": 0.01, "Hf": 0.01, "Mo": 0.55, "Pm": 0.0}, "threshold_shift_V": -0.853, "largest_force_left_eV_per_angstrom": 0.184, "dopants": {"Mo": {"effective_coordination_number": 3.98, "oxygen_bond_angstrom": 1.782, "share_of_its_oxygens_on_Si": 0.29, "share_of_its_oxygens_on_Hf": 0.29}, "Pm": {"effective_coordination_number": 5.57, "oxygen_bond_angstrom": 2.37, "share_of_its_oxygens_on_Si": 0.42, "share_of_its_oxygens_on_Hf": 0.58}}, "Si_O_Si_bridges": 39, "oxygens_on_one_Si": 18, "O_O_bonds": 0}, "structure_from_the_learned_potentials": {"cell_angstrom": [10.5, 10.5, 31.0], "elements": "O O Si O Si Si Si O O O O Si O O O O O O O Si O Si O Si O Si Si O O Si O Si O O O O O Si O O Si O Si Si O O Si O O O O Si Si O O O Si O Si O O O O O O O O Si O Si Si O O O O O Hf O O Hf Hf Hf O O Hf O O O O O Hf O O Hf Hf Hf Hf O O O O O Hf O Hf O O O Hf O O O O O O O Hf Hf Hf Hf Hf O Hf Hf O O O O O O Hf O O Hf O O O Hf O O Hf O O O Mo O Mo O Pm O O O O O O O Pm O O O Pm O O O O O O Mo Mo Pm", "tags": "10101110010010010110101010010010010000111011101000000100111001110110001011212111111121122221121212111121122121122222111111212111111121111221111111111111111111111111111111", "positions_angstrom": [[2.102, 3.783, 11.755], [4.858, 1.587, 7.956], [5.039, 6.919, 9.845], [4.294, 5.002, 7.034], [9.238, 2.16, 13.8], [3.283, 0.3, 11.545], [0.141, 5.0, 16.342], [9.667, 4.363, 6.439], [8.791, 8.791, 8.582], [7.822, 2.866, 13.889], [9.619, 6.216, 8.102], [8.195, 3.984, 7.06], [4.243, 5.893, 10.834], [8.882, 0.385, 5.488], [7.023, 5.058, 6.703], [10.228, 3.438, 10.562], [2.601, 3.229, 6.223], [5.203, 6.349, 17.583], [9.276, 9.445, 14.677], [2.325, 1.642, 6.324], [0.285, 6.037, 17.605], [7.65, 1.052, 6.333], [4.535, 0.828, 15.122], [9.894, 7.629, 8.838], [2.791, 8.331, 20.958], [5.708, 5.776, 7.291], [1.197, 8.036, 6.563], [7.092, 9.98, 16.058], [0.794, 8.129, 8.16], [0.125, 5.529, 7.008], [5.89, 7.99, 10.751], [8.999, 10.402, 8.588], [2.305, 1.253, 7.927], [0.798, 8.418, 16.193], [0.942, 1.291, 5.581], [7.701, 0.554, 7.885], [5.988, 5.991, 8.879], [3.509, 1.893, 8.834], [9.227, 0.406, 10.111], [8.952, 7.414, 12.696], [1.444, 7.31, 15.192], [0.524, 9.231, 5.71], [6.03, 9.259, 11.816], [3.459, 8.015, 19.499], [9.682, 1.64, 15.276], [8.339, 3.732, 8.656], [0.479, 3.924, 11.929], [3.242, 3.494, 8.843], [4.696, 9.592, 7.4], [5.389, 7.23, 6.63], [7.774, 2.646, 6.28], [4.857, 0.524, 6.698], [4.173, 8.086, 7.307], [8.376, 5.251, 10.905], [3.883, 7.493, 8.801], [3.593, 0.827, 5.715], [8.654, 3.775, 10.236], [2.785, 0.974, 20.908], [9.391, 6.366, 11.606], [1.544, 5.079, 7.668], [6.196, 0.616, 5.8], [9.078, 0.92, 12.646], [1.952, 9.992, 11.287], [10.044, 7.375, 10.426], [0.556, 6.672, 5.942], [7.808, 2.536, 10.902], [3.664, 1.29, 10.3], [10.387, 0.167, 6.068], [2.803, 8.039, 6.446], [2.924, 4.26, 7.438], [8.211, 1.003, 11.248], [10.269, 0.291, 7.678], [4.803, 2.784, 22.231], [8.25, 1.019, 22.664], [5.869, 4.544, 23.689], [2.356, 2.792, 22.796], [1.594, 6.29, 24.666], [4.792, 6.289, 22.214], [9.962, 0.706, 17.596], [1.304, 6.248, 20.871], [8.816, 6.344, 17.813], [0.353, 10.381, 16.041], [3.179, 1.303, 12.842], [8.26, 7.995, 22.704], [9.279, 1.041, 24.443], [7.212, 9.673, 21.037], [9.414, 2.899, 19.376], [5.867, 1.043, 23.696], [8.065, 2.791, 24.79], [2.924, 8.042, 24.627], [6.757, 6.296, 23.07], [3.776, 9.199, 18.43], [4.799, 3.36, 17.178], [1.594, 9.787, 24.669], [3.857, 8.066, 22.809], [6.757, 2.792, 23.071], [1.54, 2.772, 20.894], [8.063, 6.286, 24.786], [7.325, 6.186, 21.095], [5.489, 5.41, 14.98], [7.679, 7.717, 18.893], [5.154, 4.327, 19.595], [9.281, 4.542, 24.431], [1.296, 0.297, 14.275], [6.099, 2.722, 18.622], [2.92, 1.039, 24.617], [10.342, 2.784, 23.727], [2.555, 6.679, 19.167], [6.757, 9.793, 23.074], [8.337, 4.547, 22.675], [2.283, 6.334, 22.738], [8.062, 9.787, 24.796], [10.342, 6.289, 23.73], [10.341, 9.787, 23.739], [5.866, 8.043, 23.698], [0.554, 4.537, 25.503], [3.835, 4.526, 22.725], [3.838, 1.028, 22.763], [2.849, 0.659, 18.562], [8.782, 4.468, 20.616], [6.055, 6.041, 19.539], [7.672, 4.952, 18.772], [9.279, 8.042, 24.439], [8.779, 8.068, 20.732], [2.922, 4.543, 24.615], [2.903, 2.994, 14.948], [1.472, 9.921, 19.174], [2.294, 9.818, 22.843], [0.17, 1.32, 21.26], [8.029, 7.402, 16.049], [9.351, 2.537, 17.292], [4.789, 9.793, 22.278], [0.554, 1.042, 25.512], [8.663, 1.111, 20.597], [4.823, 1.172, 18.78], [5.02, 7.702, 19.906], [0.256, 4.454, 21.171], [1.593, 2.788, 24.664], [0.553, 8.036, 25.511], [0.289, 7.955, 21.41], [1.073, 9.897, 21.055], [2.097, 2.553, 18.971], [9.589, 9.81, 20.249], [2.742, 4.568, 20.875], [7.646, 8.792, 14.956], [9.024, 4.742, 16.416], [3.641, 4.751, 12.162], [7.407, 1.086, 19.044], [0.251, 9.182, 12.506], [5.43, 8.169, 15.409], [10.456, 3.076, 13.195], [4.891, 3.698, 12.682], [0.181, 5.494, 12.108], [2.215, 0.704, 16.589], [6.695, 8.897, 13.286], [2.91, 6.785, 15.94], [5.921, 2.961, 15.08], [7.387, 2.888, 21.034], [0.704, 5.838, 15.087], [1.618, 7.922, 13.748], [3.018, 4.428, 18.076], [3.314, 5.76, 13.458], [0.73, 3.574, 16.792], [4.539, 9.833, 11.934], [7.354, 2.656, 16.994], [9.674, 6.326, 19.863], [6.969, 10.467, 11.248], [2.902, 1.297, 14.687], [4.743, 6.682, 15.884], [6.201, 9.689, 18.753]]}, "structure_after_r2SCAN": {"cell_angstrom": [10.5, 10.5, 31.0], "elements": "O O Si O Si Si Si O O O O Si O O O O O O O Si O Si O Si O Si Si O O Si O Si O O O O O Si O O Si O Si Si O O Si O O O O Si Si O O O Si O Si O O O O O O O O Si O Si Si O O O O O Hf O O Hf Hf Hf O O Hf O O O O O Hf O O Hf Hf Hf Hf O O O O O Hf O Hf O O O Hf O O O O O O O Hf Hf Hf Hf Hf O Hf Hf O O O O O O Hf O O Hf O O O Hf O O Hf O O O Mo O Mo O Pm O O O O O O O Pm O O O Pm O O O O O O Mo Mo Pm", "tags": "10101110010010010110101010010010010000111011101000000100111001110110001011212111111121122221121212111121122121122222111111212111111121111221111111111111111111111111111111", "positions_angstrom": [[1.895, 3.858, 11.89], [4.858, 1.587, 7.956], [5.0, 6.875, 9.832], [4.294, 5.002, 7.034], [8.908, 2.097, 13.73], [3.01, 0.231, 11.448], [-0.4, 4.99, 16.183], [9.667, 4.363, 6.439], [8.791, 8.791, 8.582], [7.427, 2.644, 13.806], [9.619, 6.216, 8.102], [8.195, 3.984, 7.06], [4.18, 5.81, 10.775], [8.882, 0.385, 5.488], [7.023, 5.058, 6.703], [10.122, 3.464, 10.579], [2.601, 3.229, 6.223], [4.624, 6.178, 17.24], [8.794, 9.418, 14.709], [2.325, 1.642, 6.324], [-0.499, 6.15, 17.337], [7.65, 1.052, 6.333], [4.124, 0.734, 15.052], [9.894, 7.629, 8.838], [1.966, 8.001, 20.568], [5.708, 5.776, 7.291], [1.197, 8.036, 6.563], [6.486, 9.63, 16.113], [0.794, 8.129, 8.16], [0.125, 5.529, 7.008], [5.805, 7.961, 10.726], [8.999, 10.402, 8.588], [2.305, 1.253, 7.927], [0.463, 8.316, 15.948], [0.942, 1.291, 5.581], [7.701, 0.554, 7.885], [5.988, 5.991, 8.879], [3.509, 1.893, 8.834], [9.133, 0.398, 10.115], [8.709, 7.522, 12.563], [1.039, 7.159, 14.973], [0.524, 9.231, 5.71], [5.814, 9.293, 11.699], [2.75, 7.733, 19.144], [9.405, 1.6, 15.189], [8.339, 3.732, 8.656], [0.252, 3.955, 12.001], [3.242, 3.494, 8.843], [4.696, 9.592, 7.4], [5.389, 7.23, 6.63], [7.774, 2.646, 6.28], [4.857, 0.524, 6.698], [4.173, 8.086, 7.307], [8.234, 5.268, 10.871], [3.883, 7.493, 8.801], [3.593, 0.827, 5.715], [8.555, 3.787, 10.24], [1.946, 0.67, 20.583], [9.226, 6.409, 11.575], [1.544, 5.079, 7.668], [6.196, 0.616, 5.8], [8.87, 0.846, 12.59], [1.677, 9.942, 11.146], [10.007, 7.356, 10.419], [0.556, 6.672, 5.942], [7.684, 2.536, 10.847], [3.526, 1.278, 10.294], [10.387, 0.167, 6.068], [2.803, 8.039, 6.446], [2.924, 4.26, 7.438], [8.037, 0.986, 11.182], [10.269, 0.291, 7.678], [3.923, 2.506, 21.886], [7.347, 0.775, 22.327], [4.974, 4.268, 23.337], [1.45, 2.524, 22.428], [0.699, 6.015, 24.314], [3.912, 6.012, 21.88], [9.4, 0.566, 17.44], [0.528, 5.996, 20.489], [8.053, 6.087, 17.532], [-0.067, 10.238, 15.976], [2.833, 1.174, 12.773], [7.371, 7.742, 22.365], [8.384, 0.766, 24.092], [6.415, 9.424, 20.7], [8.872, 2.667, 19.241], [4.972, 0.768, 23.345], [7.17, 2.516, 24.439], [2.029, 7.766, 24.276], [5.862, 6.02, 22.719], [3.112, 8.984, 18.165], [4.294, 3.106, 16.986], [0.699, 9.512, 24.318], [2.978, 7.793, 22.472], [5.862, 2.517, 22.72], [0.552, 2.54, 20.53], [7.168, 6.01, 24.434], [6.533, 5.944, 20.783], [5.251, 5.007, 14.919], [6.903, 7.465, 18.573], [4.408, 4.104, 19.368], [8.386, 4.266, 24.079], [0.891, 0.137, 14.153], [5.526, 2.482, 18.454], [2.025, 0.764, 24.265], [9.448, 2.508, 23.376], [1.927, 6.358, 18.774], [5.862, 9.518, 22.722], [7.414, 4.227, 22.342], [1.415, 6.055, 22.385], [7.168, 9.512, 24.445], [9.447, 6.014, 23.378], [9.446, 9.512, 23.387], [4.972, 7.768, 23.346], [-0.341, 4.261, 25.152], [2.941, 4.247, 22.364], [2.953, 0.757, 22.428], [2.235, 0.446, 18.472], [7.99, 4.224, 20.35], [5.298, 5.804, 19.192], [6.92, 4.629, 18.499], [8.384, 7.766, 24.088], [7.975, 7.779, 20.418], [2.027, 4.268, 24.264], [2.433, 2.881, 14.808], [0.75, 9.655, 18.78], [1.43, 9.508, 22.493], [-0.629, 0.954, 21.01], [7.556, 7.152, 15.746], [8.873, 2.406, 17.1], [3.917, 9.522, 21.918], [-0.341, 0.766, 25.161], [7.89, 0.776, 20.304], [4.195, 0.944, 18.679], [4.293, 7.468, 19.639], [-0.561, 4.269, 20.997], [0.698, 2.513, 24.312], [-0.342, 7.76, 25.159], [-0.529, 7.666, 21.084], [0.276, 9.584, 20.653], [1.366, 2.301, 18.719], [8.802, 9.499, 19.88], [1.885, 4.291, 20.48], [7.198, 8.672, 14.874], [8.522, 4.504, 16.189], [3.491, 4.756, 12.124], [6.756, 0.767, 18.703], [0.018, 9.204, 12.467], [4.993, 7.797, 14.968], [10.108, 3.083, 13.183], [4.639, 3.602, 12.602], [-0.052, 5.515, 12.166], [1.754, 0.638, 16.439], [6.404, 8.988, 13.189], [2.427, 6.511, 15.713], [5.526, 2.72, 15.01], [6.541, 2.609, 20.601], [0.173, 5.755, 14.892], [1.283, 7.751, 13.524], [2.456, 4.103, 17.918], [3.398, 5.847, 13.438], [0.31, 3.668, 16.766], [4.293, 9.772, 11.769], [6.885, 2.437, 16.831], [8.879, 6.02, 19.568], [6.756, 10.496, 11.116], [2.476, 1.179, 14.612], [4.266, 6.335, 15.478], [5.462, 9.43, 18.508]]}, "notes_on_the_results": {"known_limit": "Where our DFT code holds a lanthanide's 4f shell in the core, it uses pslibrary's PAW files with an added f projector. That projector was set by agreement with VASP, so a repeat in VASP isn't wholly independent. "}, "run_times": ["melt and quench of 2 cells with the learned potential PET-MAD, 64 runs (170 atoms): 2,472 to 7,018 s each on 4 vCPUs (AMD EPYC, Intel Xeon).", "r²SCAN relaxation in our DFT code, 126 runs (170 atoms): 130 to 1,284 s each on 16 vCPUs (AMD EPYC, Intel Xeon).", "HSE06 single point in our DFT code, 4 runs (170 atoms): 498 to 1,972 s each on 16 vCPUs (AMD EPYC, Intel Xeon)."]}